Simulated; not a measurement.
{"formula": "Ba2Ir3CuSb4", "space_group": "P-4m2", "property": "Bader charges", "method": {"name": "r²SCAN, with Bader's analysis of the density", "program": "our DFT code", "known_error": "In our tests on over 100 crystals, our DFT code's and VASP's mean charges of an element differed by 0.01 e in the median, and by about 0.3 e at most, in perchlorates, where our DFT code's match a calculation with all the electrons."}, "notes": ["Sites are numbered by element in the order of the structure's list, and are given only where an element's atoms differ by 0.05 e or more.", "A Bader charge is not an oxidation state: in a salt it's usually smaller, and in an alloy it also counts how the atoms share the space.", "Our own script averages the atoms' charges, and gives any maximum of the density on a bond between two like atoms of a non-metal or metalloid to those atoms.", "Electrons between the atoms, as in an electride, count as an atom's unless the density has a maximum there.", "The values leave out spin–orbit coupling."], "structure": {"cell": {"a": 4.731, "c": 10.419}, "sites": [["Ba", "2g", 0, 0.5, 0.2463], ["Ir", "1a", 0, 0, 0], ["Ir", "2g", 0, 0.5, 0.6167], ["Cu", "1b", 0.5, 0.5, 0], ["Sb", "1c", 0.5, 0.5, 0.5], ["Sb", "1d", 0, 0, 0.5], ["Sb", "2g", 0, 0.5, 0.875]], "relaxed_in": "r²SCAN", "starting_structure": "a calculated one from the Alexandria database"}, "values": {"mean_charges_e": {"Ba": 1.27, "Ir": -1.07, "Cu": -0.01, "Sb": 0.17}, "charges_of_unlike_sites_e": {"Ir1": -0.95, "Ir2": -1.13, "Sb1": 0.36, "Sb2": 0.36, "Sb3": -0.03}, "mean_basin_volumes_Å3": {"Ba": 24.6, "Ir": 25.0, "Cu": 16.2, "Sb": 23.2}}, "ground_state": {"method": "r²SCAN", "program": "our DFT code", "energy_above_hull_meV_per_atom": 63, "magnetic_order": "none"}, "run_times": {"this_property": ["Our DFT code, r²SCAN single point with Bader charges (10 atoms, 384 k-points): 49 s on 4 vCPUs (AMD EPYC)."]}}